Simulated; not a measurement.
{"formula": "Sr2YPaN4", "space_group": "P2/m", "property": "spin–orbit splittings at the band edges", "method": {"name": "r²SCAN with spin–orbit coupling", "program": "dft", "known_error": "In our tests on 11 semiconductors with no atom heavier than tellurium, r²SCAN's split-off energies were typically 5% under the measured ones (in Carrier and Wei, arXiv:cond-mat/0403409), while its gaps are usually too narrow, and its spin splittings have had only one test against measurement (Sakano et al., arXiv:1205.3005)."}, "notes": ["The bands, and so the gap, were made self-consistent with spin–orbit coupling, with no atom moved.", "The crystal has an inversion, which with time reversal keeps every level twofold, so no band's spins are split.", "Coordinates of k are in the reciprocal axes of the conventional cell.", "The remaining notes are on the crystal's structure and ground state.", "Few compounds of Pa have been made, so a missing competing phase is likelier than usual.", "The gap in r²SCAN is typically 20 to 30% too narrow, by our tests.", "With spin–orbit coupling a gap in r²SCAN is usually too narrow, so it needn't be nearer the real one than the gap without."], "values": {"r²SCAN_gap_without_the_coupling_eV": 1.17, "r²SCAN_gap_with_the_coupling_eV": 1.0, "valence_top_at": "zone-boundary point k = (0.5, 0.5, −0.5)", "conduction_bottom_at": "Γ", "valence_spin_splitting_meV": 0, "valence_spin_splitting_coefficient_α_eV_Å": 0, "conduction_spin_splitting_meV": 0, "conduction_spin_splitting_coefficient_α_eV_Å": 0}, "structure": {"cell": {"a": 6.136, "b": 3.611, "c": 6.331, "beta": 108.61}, "sites": [["Sr", "1a", 0, 0, 0], ["Sr", "1e", 0.5, 0.5, 0], ["Y", "1f", 0, 0.5, 0.5], ["Pa", "1g", 0.5, 0, 0.5], ["N", "2m", 0.2549, 0, 0.7048], ["N", "2n", 0.2746, 0.5, 0.2945]], "relaxed_in": "r²SCAN", "starting_structure": "a calculated one from the Alexandria database"}, "ground_state": {"method": "r²SCAN", "program": "dft", "energy_above_hull_meV_per_atom": 16, "magnetic_order": "none"}, "notes_on_the_results": {"notes": ["Without the coupling, the valence edge at the zone-boundary point k = (0.5, 0.5, −0.5) has three levels within 420 meV. With it, the second pair of levels there lies 295 meV lower than the first, and the third 914 meV lower. The closest fit to one threefold level has a split-off energy of 707 meV. That doesn't count as a value, since levels so far apart may be unrelated, and fit by chance.", "Without the coupling, the conduction edge isn't a threefold level that lies clear of the other bands, so it gets no split-off energy."]}, "run_times": {"this_property": ["r²SCAN+SOC single point with band energies (8 atoms, 80 k-points, with a search for the band edges over many further k-points): 6 s on 16 vCPUs (AMD EPYC)."]}}